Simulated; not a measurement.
{"formula": "ZnCrO4", "space_group": "Cmcm", "property": "Seebeck coefficient against doping and temperature", "of": {"carriers": "holes"}, "method": {"name": "Boltzmann equation at a constant relaxation time, on HSE06's bands with spin–orbit coupling, as our own script fitted them to its levels and r²SCAN's", "program": "The DFT code and BoltzTraP2 26.3.1", "known_error": "In our only tests with gaps over 1 eV in r²SCAN, on three oxides and TiCoSb, whose gaps reach 2.2 eV, it fell short of all 14 measured coefficients, typically by a third."}, "notes": ["BoltzTraP2 interpolated the bands from 101 k-points that symmetry leaves distinct, and misses further points near the edges by about 1 meV.", "Each mass is that of one parabolic band with as many holes and the same conductivity or Seebeck coefficient.", "The values without an axis are for grains of all orientations side by side.", "While one sign of carrier conducts, the coefficient depends on how the relaxation time changes with energy, and not on its length. The second set of values has scattering in proportion to the density of states, which in doped crystals missed measurements by more, nearly always falling short, and sometimes had the wrong sign.", "Doping only moves the Fermi level in the static crystal's bands, which is crude at 10²¹ per cm³. Phonon drag and polarons are left out, and whether the crystal can be so doped or so heated isn't calculated.", "The remaining notes are on the crystal's structure and ground state.", "The gap in r²SCAN is typically 20 to 30% too narrow, by our tests."], "structure": {"cell": {"a": 5.503, "b": 8.281, "c": 6.279}, "sites": [["Zn", "4a", 0, 0, 0], ["Cr", "4c", 0, 0.3587, 0.25], ["O", "8f", 0, 0.2461, 0.0412], ["O", "8g", 0.2481, 0.974, 0.25]], "relaxed_in": "r²SCAN", "starting_structure": "a calculated one from the Materials Project"}, "values": {"net_doping_per_cm3": [1e+18, 1e+19, 1e+20, 1e+21], "seebeck_coefficient_microvolt_per_K": {"300 K": [539, 342, 160, 65], "600 K": [650, 452, 263, 132], "900 K": [739, 541, 348, 186]}, "seebeck_coefficient_with_scattering_by_density_of_states_microvolt_per_K": {"300 K": [481, 286, 114, -16], "600 K": [570, 373, 181, 19], "900 K": [633, 435, 240, 65]}, "seebeck_coefficient_by_axis_microvolt_per_K": {"a": {"300 K": [534, 337, 153, 41], "600 K": [630, 432, 241, 110], "900 K": [719, 522, 329, 176]}, "b": {"300 K": [536, 339, 158, 77], "600 K": [654, 457, 268, 137], "900 K": [739, 541, 348, 181]}, "c": {"300 K": [548, 352, 170, 73], "600 K": [666, 469, 279, 144], "900 K": [756, 558, 364, 198]}}, "conductivity_over_relaxation_time_1e18_per_ohm_m_s": {"300 K": [0.019, 0.19, 1.9, 14], "600 K": [0.017, 0.17, 1.6, 13], "900 K": [0.013, 0.13, 1.3, 11]}, "conductivity_over_relaxation_time_by_axis_1e18_per_ohm_m_s": {"a": {"300 K": [0.023, 0.23, 2.2, 12], "600 K": [0.018, 0.18, 1.7, 11], "900 K": [0.013, 0.13, 1.2, 9.3]}, "b": {"300 K": [0.017, 0.17, 1.7, 13], "600 K": [0.015, 0.15, 1.5, 12], "900 K": [0.012, 0.12, 1.2, 9.9]}, "c": {"300 K": [0.018, 0.18, 1.8, 16], "600 K": [0.017, 0.17, 1.7, 15], "900 K": [0.014, 0.14, 1.4, 13]}}, "fermi_level_below_the_valence_band_top_eV": {"300 K": [-0.1, -0.03, 0.04, 0.2], "600 K": [-0.26, -0.14, -0.01, 0.17], "900 K": [-0.45, -0.28, -0.09, 0.12]}, "conductivity_mass_in_electron_masses": {"300 K": [1.5, 1.5, 1.5, 2.0], "600 K": [1.7, 1.7, 1.7, 2.2], "900 K": [2.2, 2.2, 2.2, 2.7]}, "seebeck_mass_in_electron_masses": {"300 K": [1.4, 1.4, 1.4, 2.2], "600 K": [1.7, 1.7, 1.7, 2.6], "900 K": [2.2, 2.2, 2.3, 2.8]}, "highest_power_factor_over_relaxation_time_1e10_W_per_m_K2_s": {"300 K": 5.9, "600 K": 22, "900 K": 37}, "doping_at_that_power_factor_per_cm3": {"300 K": 1e+21, "600 K": 1e+21, "900 K": 1e+21}, "seebeck_coefficient_at_that_power_factor_microvolt_per_K": {"300 K": 65, "600 K": 132, "900 K": 186}, "with_a_coefficient_of_at_least_100_microvolt_per_K": {"highest_power_factor_over_relaxation_time_1e10_W_per_m_K2_s": {"300 K": 4.9}, "doping_at_that_power_factor_per_cm3": {"300 K": 1e+20}, "seebeck_coefficient_at_that_power_factor_microvolt_per_K": {"300 K": 139}}, "gap_of_these_bands_eV": 3.38}, "ground_state": {"method": "r²SCAN", "program": "dft", "energy_above_hull_meV_per_atom": 0, "magnetic_order": "none"}, "notes_on_the_results": {"notes": ["The bands are r²SCAN's, corrected by a fit to HSE06's own levels at 42 k-points. Near the edges the fit misses a point that is left out of it by about 8 meV, on average.", "The bands have a gap of 3.38 eV, against a gap of 2.23 eV in r²SCAN with spin–orbit coupling.", "Within 0.3 eV of their top, the valence bands have maxima at the zone-boundary point k = (0, 1, 0) (one valley), at the zone-boundary point k = (0, 1, 0) (one valley, 0.21 eV lower) and at Γ (one valley, 0.26 eV lower). Here k is in the reciprocal axes of the conventional cell. Valleys with a barrier of under 15 meV between them count as one.", "The highest power factor is sought among the dopings of 10¹⁷ to 10²¹ per cm³ that give the coefficient the carriers' own sign, and leave the Fermi level within 0.5 eV of the gap. At 300, 600 and 900 K it is still rising at one of those limits. At 300 K its coefficient is under 100 μV/K in size, so the carriers' own conduction of heat would leave a poor thermoelectric."]}, "run_times": {"this_property": ["r²SCAN+SOC single point with band energies, 3 runs (12 atoms, 60 k-points): from 8 s (bands at 12 k-points) to 14 s (bands at 60 k-points) on 16 vCPUs (AMD EPYC), summing to 35 s.", "r²SCAN+SOC single point with band energies (12 atoms, 60 k-points, bands at 6 k-points): 15 s on 4 vCPUs (AMD EPYC).", "Gaussian-process model of a hybrid's correction to the bands, 3 runs: 1 to 2 s each on 4 vCPUs (AMD EPYC), summing to 4 s.", "HSE06+SOC single point with band energies, 2 runs (12 atoms, 36 k-points, light settings): 43 s (bands at 12 k-points) and 60 s (bands at 18 k-points) on 16 vCPUs (AMD EPYC).", "BoltzTraP2, band interpolation and Boltzmann transport (12 atoms, 10 bands, 101 irreducible k-points): 5 s on 4 vCPUs (AMD EPYC).", "BoltzTraP2, band interpolation and search for valleys (12 atoms, 10 bands, 101 irreducible k-points): 2 s on 4 vCPUs (AMD EPYC).", "Together these used 39 vCPU-minutes."]}}